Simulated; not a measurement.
{"series": "About 7.5 foreign atoms per nm² between two crystals of Ir(001)", "what_changes": "their element", "about": "These values are gathered from the members' own records, and the series may have further members that aren't given here. A pair of members is compared in the methods that have both. The methods disagree on it if two put it in opposite orders, each by more than any stated margin, and it's otherwise too close to tell if one is within that margin. Signs are counted likewise. A percentage is null where the mean size is within the margin. Agreement between methods doesn't show that they're right.", "quantities": [{"quantity": "the specific resistance at 300 K, in fΩ m²", "methods_and_checks": ["Landauer transmission at zero bias between perfect leads, by plane-wave DFT, with every method on one structure. The value is 1/G − (1/G₁ + 1/G₂)/2, where G₁ and G₂ are the ballistic conductances of the two leads alone. A join with foreign atoms is in the lowest form that was found with the conductors' faces free to rearrange, and not as a process would leave it. Leads of one conductor are aligned or twinned, so their clean join has no ordinary grain boundary and little or no resistance, whereas two conductors' has its own. Its values can differ twofold between nearly tied forms, or between repeats. This method missed its lab check. On sharp joins of 27 pairs of elemental metals, the main method differed from the resistances measured in cold, mostly sputtered multilayers by a factor of 1.8 on average, with 16 too high, and several off by over threefold. A magnet counted by a quarter of the sum of its two spins' resistances. Without the 4 pairs that mix most in those samples the mean factor was 1.6. Where two pairs' measurements differ by over 75%, it ordered them rightly 83% of the time. Through a layer of h-BN it was many orders of magnitude under the one measurement, whose transferred sheet may not have been in clean contact. We found no usable measurement for a conducting liner, a residue or a compound's join."], "members": [{"member": "C", "note": "It has 6.8 per nm². From the bottom up, the repeat's layers of atoms around the C are 8 Ir / 8 Ir / 6 Ir + 4 C (over 1.0 Å) / 8 Ir / 8 Ir, with 1.9, 1.9, 1.9 and 1.9 Å between their mean heights. Those foreign atoms have 3 bonds to each other. The plane there that the fewest bonds between the leads' atoms cross has 75% as many as in the lower crystal, counting a bond as fading from 2.8 to 3.13 Å. Other forms, in r²SCAN: 0.391 (0.06 J/m² higher) and 0.342 (0.08 J/m² higher).", "r²SCAN": 0.265, "PBEsol": 0.263, "LAK": 0.271, "PBEsol+SOC": 0.294}, {"member": "Cl", "note": "It has 6.8 per nm². From the bottom up, the repeat's layers of atoms around the Cl are 8 Ir / 6 Ir / 4 Cl + 2 Ir / 6 Ir / 8 Ir, with 1.8, 1.9, 1.9 and 1.8 Å between their mean heights. The plane there that the fewest bonds between the leads' atoms cross has 25% as many as in the lower crystal, counting a bond as fading from 2.8 to 3.13 Å. Other forms, in r²SCAN: 0.676 (0.11 J/m² higher) and 0.741 (0.11 J/m² higher).", "r²SCAN": 1.3, "PBEsol": 1.22, "LAK": 1.4, "PBEsol+SOC": 1.27}, {"member": "F", "note": "It has 6.8 per nm². From the bottom up, the repeat's layers of atoms around the F are 8 Ir / 8 Ir / 6 Ir + 1 F (over 0.6 Å) / 2 F / 6 Ir + 1 F / 8 Ir / 8 Ir, with 1.9, 1.8, 1.1, 1.1, 1.8 and 1.9 Å between their mean heights. The plane there that the fewest bonds between the leads' atoms cross has 57% as many as in the lower crystal, counting a bond as fading from 2.8 to 3.13 Å. Other forms, in r²SCAN: 0.596 (0.01 J/m² higher) and 0.58 (0.02 J/m² higher).", "r²SCAN": 0.597, "PBEsol": 0.581, "LAK": 0.628, "PBEsol+SOC": 0.629}, {"member": "N", "note": "It has 6.8 per nm². From the bottom up, the repeat's layers of atoms around the N are 8 Ir / 8 Ir / 2 N / 8 Ir / 2 N / 8 Ir / 8 Ir, with 1.9, 1.2, 1.0, 1.0, 1.2 and 1.9 Å between their mean heights. The plane there that the fewest bonds between the leads' atoms cross has 51% as many as in the lower crystal, counting a bond as fading from 2.8 to 3.13 Å. Other forms, in r²SCAN: 0.54 (0.03 J/m² higher) and 0.502 (0.04 J/m² higher).", "r²SCAN": 0.55, "PBEsol": 0.527, "LAK": 0.583, "PBEsol+SOC": 0.585}, {"member": "O", "note": "It has 6.8 per nm². From the bottom up, the repeat's layers of atoms around the O are 8 Ir / 8 Ir / 2 O / 7 Ir / 2 O / 8 Ir / 8 Ir, with 1.9, 1.2, 0.9, 0.9, 1.2 and 1.9 Å between their mean heights. The plane there that the fewest bonds between the leads' atoms cross has 75% as many as in the lower crystal, counting a bond as fading from 2.8 to 3.13 Å.", "r²SCAN": 0.404, "PBEsol": 0.389, "LAK": 0.423, "PBEsol+SOC": 0.425}], "agreement": {"margin": 0.02, "all methods": {"on_each_member's_sign": {"agree": 5, "disagree": 0}, "on_each_pair's_order": {"agree": 10, "disagree": 0}}, "PBEsol against r²SCAN": {"on_each_member's_sign": {"agree": 5, "disagree": 0}, "on_each_pair's_order": {"agree": 10, "disagree": 0}, "mean_difference": -0.0272, "mean_absolute_difference_as_percent_of_the_mean_size": 4.4, "mean_absolute_difference_in_changes_between_members_as_percent_of_their_mean_size": 7.2}, "LAK against r²SCAN": {"on_each_member's_sign": {"agree": 5, "disagree": 0}, "on_each_pair's_order": {"agree": 10, "disagree": 0}, "mean_difference": 0.0378, "mean_absolute_difference_as_percent_of_the_mean_size": 6.1, "mean_absolute_difference_in_changes_between_members_as_percent_of_their_mean_size": 8.9}, "PBEsol+SOC against r²SCAN": {"on_each_member's_sign": {"agree": 5, "disagree": 0}, "on_each_pair's_order": {"agree": 10, "disagree": 0}, "mean_difference": 0.0174, "mean_absolute_difference_as_percent_of_the_mean_size": 4.7, "mean_absolute_difference_in_changes_between_members_as_percent_of_their_mean_size": 6.2}}}, {"quantity": "the least work of separation that was found, with the foreign atoms free to take either face, in J/m²", "methods_and_checks": ["Plane-wave DFT, at 0 K, with the other methods as single points. A join with foreign atoms is in the lowest form that was found with the conductors' faces free to rearrange, and not as a process would leave it. Leads of one conductor are aligned or twinned, so their clean join has no ordinary grain boundary and little or no resistance, whereas two conductors' has its own. Its values can differ twofold between nearly tied forms, or between repeats. The work of separation is the least that was found for a cut at the join, with the foreign atoms free to take any place on either face, so a fast crack may need more. The leads' atoms only relax after each such move, though that can rebuild a face. None comes from or goes to the bulk on parting, so the faces keep any vacancies of the join. Works of adhesion missed our lab check, on 12 similar pairs, nearly all with Cu. Clean cells at 0 K differed from the measurements, most of which were made hot, by 99% of their size on average (10 too high)."], "members": [{"member": "C", "note": "It has 6.8 per nm². From the bottom up, the repeat's layers of atoms around the C are 8 Ir / 8 Ir / 6 Ir + 4 C (over 1.0 Å) / 8 Ir / 8 Ir, with 1.9, 1.9, 1.9 and 1.9 Å between their mean heights. Those foreign atoms have 3 bonds to each other. The plane there that the fewest bonds between the leads' atoms cross has 75% as many as in the lower crystal, counting a bond as fading from 2.8 to 3.13 Å.", "r²SCAN": 4.4, "PBEsol": 4.79, "RPBE": 3.52}, {"member": "Cl", "note": "It has 6.8 per nm². From the bottom up, the repeat's layers of atoms around the Cl are 8 Ir / 6 Ir / 4 Cl + 2 Ir / 6 Ir / 8 Ir, with 1.8, 1.9, 1.9 and 1.8 Å between their mean heights. The plane there that the fewest bonds between the leads' atoms cross has 25% as many as in the lower crystal, counting a bond as fading from 2.8 to 3.13 Å.", "r²SCAN": 2.01, "PBEsol": 2.24, "RPBE": 1.13}, {"member": "F", "note": "It has 6.8 per nm². From the bottom up, the repeat's layers of atoms around the F are 8 Ir / 8 Ir / 6 Ir + 1 F (over 0.6 Å) / 2 F / 6 Ir + 1 F / 8 Ir / 8 Ir, with 1.9, 1.8, 1.1, 1.1, 1.8 and 1.9 Å between their mean heights. The plane there that the fewest bonds between the leads' atoms cross has 57% as many as in the lower crystal, counting a bond as fading from 2.8 to 3.13 Å. On parting, 1 Ir of the leads moved by over 1 Å (up to 3.0), and the work includes whatever that rebuilding gains.", "r²SCAN": 3.4, "PBEsol": 3.53, "RPBE": 2.22}, {"member": "N", "note": "It has 6.8 per nm². From the bottom up, the repeat's layers of atoms around the N are 8 Ir / 8 Ir / 2 N / 8 Ir / 2 N / 8 Ir / 8 Ir, with 1.9, 1.2, 1.0, 1.0, 1.2 and 1.9 Å between their mean heights. The plane there that the fewest bonds between the leads' atoms cross has 51% as many as in the lower crystal, counting a bond as fading from 2.8 to 3.13 Å.", "r²SCAN": 3.69, "PBEsol": 3.85, "RPBE": 2.72}, {"member": "O", "note": "It has 6.8 per nm². From the bottom up, the repeat's layers of atoms around the O are 8 Ir / 8 Ir / 2 O / 7 Ir / 2 O / 8 Ir / 8 Ir, with 1.9, 1.2, 0.9, 0.9, 1.2 and 1.9 Å between their mean heights. The plane there that the fewest bonds between the leads' atoms cross has 75% as many as in the lower crystal, counting a bond as fading from 2.8 to 3.13 Å.", "r²SCAN": 3.74, "PBEsol": 3.9, "RPBE": 2.63}], "agreement": {"margin": 0.05, "all methods": {"on_each_member's_sign": {"agree": 5, "disagree": 0}, "on_each_pair's_order": {"agree": 9, "disagree": 0, "too_close_to_tell": 1}}, "PBEsol against r²SCAN": {"on_each_member's_sign": {"agree": 5, "disagree": 0}, "on_each_pair's_order": {"agree": 9, "disagree": 0, "too_close_to_tell": 1}, "mean_difference": 0.214, "mean_absolute_difference_as_percent_of_the_mean_size": 6.2, "mean_absolute_difference_in_changes_between_members_as_percent_of_their_mean_size": 11.5}, "RPBE against r²SCAN": {"on_each_member's_sign": {"agree": 5, "disagree": 0}, "on_each_pair's_order": {"agree": 9, "disagree": 0, "too_close_to_tell": 1}, "mean_difference": -1.0, "mean_absolute_difference_as_percent_of_the_mean_size": 29.1, "mean_absolute_difference_in_changes_between_members_as_percent_of_their_mean_size": 16.2}}}]}